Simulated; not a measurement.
{"formula": "AsO2", "space_group": "P2_1/m", "property": "spin–orbit splittings at the band edges", "method": {"name": "r²SCAN with spin–orbit coupling", "program": "dft", "known_error": "In our tests on 11 semiconductors with no atom heavier than tellurium, r²SCAN's split-off energies were typically 5% under the measured ones (in Carrier and Wei, arXiv:cond-mat/0403409), while its gaps are usually too narrow, and its spin splittings have had only one test against measurement (Sakano et al., arXiv:1205.3005)."}, "notes": ["The bands, and so the gap, were made self-consistent with spin–orbit coupling, with no atom moved.", "The crystal has an inversion, which with time reversal keeps every level twofold, so no band's spins are split.", "Coordinates of k are in the reciprocal axes of the conventional cell.", "The remaining notes are on the crystal's structure and ground state.", "The gap in r²SCAN+rVV10 is typically 20 to 30% too narrow, by our tests."], "structure": {"cell": {"a": 4.611, "b": 6.761, "c": 5.31, "beta": 91.56}, "sites": [["As", "2e", 0.208, 0.25, 0.21], ["As", "2e", 0.7121, 0.25, 0.6156], ["O", "2e", 0.3454, 0.25, 0.5373], ["O", "2e", 0.8387, 0.25, 0.3121], ["O", "4f", 0.2058, 0.5519, 0.2124]], "relaxed_in": "r²SCAN+rVV10", "starting_structure": "a calculated one from the Alexandria database"}, "values": {"r²SCAN_gap_without_the_coupling_eV": 4.04, "r²SCAN_gap_with_the_coupling_eV": 4.02, "valence_top_at": "near k = (0, 0.47, 0.5)", "conduction_bottom_at": "near k = (0.31, 0.5, −0.01)", "valence_spin_splitting_meV": 0, "valence_spin_splitting_coefficient_α_eV_Å": 0, "conduction_spin_splitting_meV": 0, "conduction_spin_splitting_coefficient_α_eV_Å": 0}, "ground_state": {"method": "r²SCAN+rVV10", "program": "dft", "energy_above_hull_meV_per_atom": 33, "magnetic_order": "none"}, "notes_on_the_results": {"notes": ["Without the coupling, neither edge is a threefold level that lies clear of the other bands, so no split-off energy is given.", "The remaining notes are on the crystal's structure and ground state.", "The crystal lies 33 meV per atom above another structure of this formula, a measured one (COD 9007637) in space group Pnma."]}, "run_times": {"this_property": ["r²SCAN single point, 2 runs (12 atoms): 8 s (60 k-points) and 17 s (224 k-points) on 4 vCPUs (AMD EPYC).", "r²SCAN single point with band energies (12 atoms, 60 k-points, bands at 130 k-points): 8 s on 16 vCPUs (AMD EPYC).", "r²SCAN single point with band energies, 2 runs (12 atoms, 60 k-points): 10 s (bands at 17 k-points) and 13 s (bands at 8 k-points) on 4 vCPUs (AMD EPYC).", "r²SCAN+SOC single point with band energies (12 atoms, 60 k-points, with a search for the band edges over many further k-points): 10 s on 16 vCPUs (AMD EPYC).", "Together these used 8.0 vCPU-minutes."]}}